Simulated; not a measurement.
{"formula": "Fe3RhSb8", "space_group": "P2/m", "property": "magnetic ground state among collinear orders", "method": {"name": "r²SCAN", "program": "dft", "known_error": "On metals of V to Ni other than oxides and halides in our tests, it told rightly whether a magnet has a net moment or is an antiferromagnet in 82 of 96, made strong magnets' net moments 14% too large on average, and gave moments to 13 of 22 that have no magnetic order. Its competing phases and elements may have used any of our builds. Put on one zero, their energies agreed within 0.13 meV per atom in nine of ten, but about one magnetic run in fifty ended in another state."}, "notes": ["The moments are spins alone, and a site's is that within a sphere whose radius is about 0.4 of its atom's shortest bond.", "A label such as Fe1 counts that element's sites, in the structure's order.", "The values with spin–orbit coupling rest on a further run, with no atom moved and the spins started along c. All the others leave it out.", "The polarisation is averaged over about 0.1 eV.", "Moments that are too large can reverse the polarisation's sign, as they do in iron.", "r²SCAN puts the magnetic metals Cr, Fe and Co too low in energy beside many of their compounds, so one that has been made can seem unstable, most of all where that element is among its competing phases.", "In our tests r²SCAN made most magnetic metals' net moments too large, a few by over half. A weak moment can be several times too large, and even a large one may not be real."], "caution": "Some of these results are doubtful; see the notes after them.", "structure": {"cell": {"a": 5.69, "b": 3.439, "c": 13.112, "beta": 89.93}, "sites": [["Fe", "1a", 0, 0, 0], ["Fe", "2n", 0.5008, 0.5, 0.7514], ["Rh", "1c", 0, 0, 0.5], ["Sb", "2m", 0.1991, 0, 0.6825], ["Sb", "2m", 0.1978, 0, 0.1781], ["Sb", "2n", 0.3032, 0.5, 0.9297], ["Sb", "2n", 0.3107, 0.5, 0.4276]], "relaxed_in": "r²SCAN", "starting_structure": "a calculated one, made by putting other elements into a structure from the Materials Project or the Crystallography Open Database and relaxing it with the learned potential PET-OMat"}, "values": {"magnetic_order": "ferrimagnetic", "kind_of_order_is_decided_in_this_method": false, "net_moment_μB_per_formula_unit": 1.19, "magnetisation_T": 0.054, "site_moments_μB": {"Fe1": [2.19, -1.42], "Fe2": [2.06, -1.41], "Sb1": [0.04, -0.04]}, "spin_polarisation_at_fermi_level_percent": 14, "with_spin_orbit": {"sizes_of_spin_moments_μB": {"Fe": {"from": 1.38, "to": 2.19}}, "net_spin_moment_μB_per_formula_unit": 1.23}, "without_it_on_the_same_k_points": {"sizes_of_spin_moments_μB": {"Fe": {"from": 1.38, "to": 2.19}}, "net_spin_moment_μB_per_formula_unit": 1.23}, "list_of_orders": [{"order": "spins opposed in none of the Fe1–Fe1 pairs at 3.44 Å, half of the Fe1–Fe2 pairs at 4.64 Å, none of the Fe1–Fe1 pairs at 5.68 Å and all of the Fe2–Fe2 pairs at 6.59 Å", "energy_meV_per_magnetic_atom": -8.1}, {"order": "spins opposed in none of the Fe1–Fe1 pairs at 3.44 Å, half of the Fe1–Fe2 pairs at 4.64 Å, all of the Fe1–Fe1 pairs at 5.68 Å and all of the Fe2–Fe2 pairs at 6.59 Å", "energy_meV_per_magnetic_atom": -5.5}, {"order": "spins opposed in none of the Fe1–Fe1 pairs at 3.44 Å, none of the Fe1–Fe2 pairs at 4.64 Å, none of the Fe1–Fe1 pairs at 5.68 Å and all of the Fe2–Fe2 pairs at 6.59 Å", "energy_meV_per_magnetic_atom": -4.7}, {"order": "the ground state's order (spins opposed in none of the Fe1–Fe1 pairs at 3.44 Å, all of the Fe1–Fe2 pairs at 4.64 Å, none of the Fe1–Fe1 pairs at 5.68 Å and all of the Fe2–Fe2 pairs at 6.59 Å)", "energy_meV_per_magnetic_atom": -2.4}, {"order": "parallel spins", "energy_meV_per_magnetic_atom": 0}, {"order": "spins opposed in all of the Fe1–Fe1 pairs at 3.44 Å, half of the Fe1–Fe2 pairs at 4.64 Å, none of the Fe1–Fe1 pairs at 5.68 Å and all of the Fe2–Fe2 pairs at 6.59 Å", "energy_meV_per_magnetic_atom": 26}]}, "ground_state": {"method": "r²SCAN", "program": "dft", "energy_above_hull_meV_per_atom": 85}, "notes_on_the_results": {"notes": ["By their coarse meshes of k-points, the list's energies can be several meV off.", "The magnetic order is undecided, since the lowest states are too close to rank with confidence. One of them has a net moment of 2.4 μB per formula unit, and the values are for another. Spins are parallel out to 3.44 Å, and opposed in all of the Fe1–Fe2 pairs at 4.66 Å and in none of the Fe1–Fe1 pairs at 5.69 Å.", "This is the lowest state found from 25 collinear starts. The list's distances and energies, per Fe, are from rougher runs with fewer k-points, on the structure relaxed from parallel spins. With the two compared states relaxed and with the full k-points, this state lies 23 meV per Fe below parallel spins. The order that is lowest in the list ends 6.7 meV per Fe above this one. The list leaves out further states, from −0.7 up.", "In its magnetic order, a distortion shifts atoms by up to 0.05 Å, which is averaged out in the structure that is given."]}}